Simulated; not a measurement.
{"formula": "Ba2Ca2P2O", "space_group": "I4/mmm", "property": "Seebeck coefficient against doping and temperature", "of": {"carriers": "holes"}, "method": {"name": "Boltzmann equation at a constant relaxation time, on HSE06's bands with spin–orbit coupling, as our own script fitted them to its levels and r²SCAN's", "program": "The DFT code and BoltzTraP2 26.3.1", "known_error": "In our tests on 16 doped crystals with gaps under 1 eV in r²SCAN, it missed 66 measured coefficients by 20 μV/K in the median, and nine in ten by under 70. Our checks add no k-points between the lines that a note describes, so a value can occasionally be off by several times what they show, above all where many bands cross near an edge, as in a supercell."}, "notes": ["Each mass is that of one parabolic band with as many holes and the same conductivity or Seebeck coefficient.", "The values without an axis are for grains of all orientations side by side.", "While one sign of carrier conducts, the coefficient depends on how the relaxation time changes with energy, and not on its length. The second set of values has scattering in proportion to the density of states, which in doped crystals missed measurements by more, nearly always falling short, and sometimes had the wrong sign.", "Doping only moves the Fermi level in the static crystal's bands, which is crude at 10²¹ per cm³. Phonon drag and polarons are left out, and whether the crystal can be so doped or so heated isn't calculated."], "caution": "Some of these results are doubtful; see the notes after them.", "values": {"net_doping_per_cm3": [1e+18, 1e+19, 1e+20, 1e+21], "seebeck_coefficient_microvolt_per_K": {"300 K": [404, 218, 99, 25], "600 K": [533, 339, 174, 74], "900 K": [613, 423, 241, 117]}, "seebeck_coefficient_with_scattering_by_density_of_states_microvolt_per_K": {"300 K": [337, 151, 34, -68], "600 K": [439, 245, 84, -33], "900 K": [500, 316, 135, 0]}, "seebeck_coefficient_by_axis_microvolt_per_K": {"a": {"300 K": [403, 218, 100, 22], "600 K": [534, 340, 175, 73], "900 K": [614, 424, 242, 116]}, "c": {"300 K": [406, 219, 86, null], "600 K": [520, 326, 156, null], "900 K": [601, 411, 231, 124]}}, "conductivity_over_relaxation_time_1e18_per_ohm_m_s": {"300 K": [0.07, 0.68, 5.8, 29], "600 K": [0.058, 0.57, 5.2, 28], "900 K": [0.045, 0.44, 4.1, 26]}, "conductivity_over_relaxation_time_by_axis_1e18_per_ohm_m_s": {"a": {"300 K": [0.097, 0.94, 8.0, 41], "600 K": [0.081, 0.8, 7.2, 39], "900 K": [0.063, 0.62, 5.7, 36]}, "c": {"300 K": [0.017, 0.16, 1.4, null], "600 K": [0.013, 0.13, 1.1, null], "900 K": [0.0097, 0.095, 0.85, 5.0]}}, "undoped_seebeck_coefficient_microvolt_per_K": {"600 K": -180, "900 K": -167}, "undoped_seebeck_coefficient_with_scattering_by_density_of_states_microvolt_per_K": {"600 K": -495, "900 K": -419}, "undoped_seebeck_coefficient_by_axis_microvolt_per_K": {"a": {"600 K": -178, "900 K": -168}, "c": {"600 K": -207, "900 K": -154}}, "undoped_conductivity_over_relaxation_time_1e18_per_ohm_m_s": {"600 K": 8.5e-05, "900 K": 0.0056}, "undoped_conductivity_over_relaxation_time_by_axis_1e18_per_ohm_m_s": {"a": {"600 K": 0.00012, "900 K": 0.0078}, "c": {"600 K": 2e-05, "900 K": 0.0012}}, "undoped_carriers_of_each_sign_per_cm3": {"600 K": 590000000000000.0, "900 K": 4.6e+16}, "fermi_level_below_the_valence_band_top_eV": {"300 K": [-0.05, 0.01, 0.13, 0.34], "600 K": [-0.18, -0.06, 0.09, 0.32], "900 K": [-0.34, -0.16, 0.03, 0.28]}, "conductivity_mass_in_electron_masses": {"300 K": [0.4, 0.42, 0.49, 0.96], "600 K": [0.48, 0.49, 0.55, 1.0], "900 K": [0.63, 0.63, 0.69, 1.1]}, "seebeck_mass_in_electron_masses": {"300 K": [0.5, 0.52, 0.77, null], "600 K": [0.68, 0.7, 0.82, 1.3], "900 K": [0.89, 0.9, 0.98, 1.5]}, "highest_power_factor_over_relaxation_time_1e10_W_per_m_K2_s": {"300 K": 6.2, "600 K": 17, "900 K": 35}, "doping_at_that_power_factor_per_cm3": {"300 K": 2e+20, "600 K": 2e+20, "900 K": 1e+21}, "seebeck_coefficient_at_that_power_factor_microvolt_per_K": {"300 K": 79, "600 K": 128, "900 K": 117}, "with_a_coefficient_of_at_least_100_microvolt_per_K": {"highest_power_factor_over_relaxation_time_1e10_W_per_m_K2_s": {"300 K": 5.6}, "doping_at_that_power_factor_per_cm3": {"300 K": 1e+20}, "seebeck_coefficient_at_that_power_factor_microvolt_per_K": {"300 K": 100}}, "gap_of_these_bands_eV": 1.09}, "structure": {"cell": {"a": 4.629, "c": 16.609}, "sites": [["Ba", "4e", 0, 0, 0.1706], ["Ca", "4c", 0, 0.5, 0], ["P", "4e", 0, 0, 0.3759], ["O", "2a", 0, 0, 0]], "relaxed_in": "r²SCAN+rVV10", "starting_structure": "a calculated one, made by putting other elements into a structure from the Materials Project or the Crystallography Open Database and relaxing it with the learned potential PET-OMat"}, "ground_state": {"method": "r²SCAN+rVV10", "program": "dft", "energy_above_hull_meV_per_atom": 0, "magnetic_order": "none"}, "notes_on_the_results": {"notes": ["The bands are r²SCAN's, corrected by a fit to HSE06's own levels at 42 k-points. Near the edges the fit misses a point that is left out of it by about 2 meV, on average.", "The bands have a gap of 1.09 eV, against a gap of 0.75 eV in r²SCAN with spin–orbit coupling.", "Within 0.3 eV of their top, the valence bands have maxima at the zone-boundary point k = (0, 0, 1) (one valley) and at the zone-boundary point k = (0, 0, 1) (one valley, 0.11 eV lower). Here k is in the reciprocal axes of the conventional cell. Valleys with a barrier of under 15 meV between them count as one. Where two bands cross, the interpolation can make the crossing look like a valley.", "The sums count the calculated bands' states within 1.2 eV of the band edges, with BoltzTraP2's limit on the Fermi function's argument (fd._FD_XMAX) set to 60. For the second set, our script finds the mean squared velocity at each energy in bins of 0.005 meV, on up to eight randomly shifted k-meshes.", "BoltzTraP2 interpolated the bands from 175 k-points that symmetry leaves distinct, and misses further points near the edges by about 2 meV. The crystal's lattice planes lie up to 8.3 Å apart, so each k-point near a band edge was put on a line of 12 across the zone, at right angles to those planes. As a check, the sums were repeated with lines of half as many, and with a Fourier series that is smoother from one line to the next, each time with other random shifts. That changes the given tables of Seebeck coefficients and conductivities by 4% or less, with a coefficient's size taken as at least 86 μV/K and at most 500. Any that it changes by over 5%, or doesn't give, is null, as is an axis's coefficient wherever its conductivity is. So is any mass or power factor that rests on one, or itself changes by over 10%, or whose best doping isn't settled.", "At 900 K and light doping, the undoped crystal's own electrons and holes shrink the second set's values. Those values then hang on the gap.", "The undoped values hang on the gap, and the coefficient above all on the assumption that electrons and holes have the same relaxation time. At 600 and 900 K they hold only for a perfect crystal, since a real one's defects can outnumber so few carriers. At 300 K so few carriers cross the gap that they aren't given.", "The highest power factor is sought among the dopings of 10¹⁷ to 10²¹ per cm³ that give the coefficient the carriers' own sign, and leave the Fermi level within 0.5 eV of the gap. At 900 K it is still rising at one of those limits. At 300 K its coefficient is under 100 μV/K in size, so the carriers' own conduction of heat would leave a poor thermoelectric.", "The remaining notes are on the crystal's structure and ground state.", "At its size, the gap in r²SCAN+rVV10 is typically 20 to 40% too narrow, by our tests, and can be under half the real one."]}, "run_times": {"this_property": ["r²SCAN single point, 2 runs (7 atoms): 8 s (75 k-points) and 11 s (243 k-points) on 4 vCPUs (AMD EPYC).", "r²SCAN single point with band energies, 2 runs (7 atoms, 147 k-points): 8 s (bands at 3 k-points) and 16 s (bands at 88 k-points) on 4 vCPUs (AMD EPYC).", "r²SCAN+SOC single point with band energies, 3 runs (7 atoms, 100 k-points): from 7 s to 13 s (both of those: bands at 30 k-points) on 16 vCPUs (Intel Xeon), summing to 32 s.", "r²SCAN+SOC single point with band energies (7 atoms, 100 k-points, bands at 12 k-points): 16 s on 4 vCPUs (Intel Xeon).", "Gaussian-process model of a hybrid's correction to the bands, 3 runs: 1 to 2 s each on 4 vCPUs (AMD EPYC), summing to 4 s.", "HSE06+SOC single point with band energies, 2 runs (7 atoms, 75 k-points, light settings): 88 s (bands at 18 k-points) and 94 s (bands at 12 k-points) on 16 vCPUs (Intel Xeon).", "r²SCAN+SOC single point with band energies (7 atoms, 100 k-points, bands at 102 k-points): 9 s on 16 vCPUs (AMD EPYC).", "BoltzTraP2, band interpolation and Boltzmann transport, 3 runs (7 atoms, 7 bands): from 12 s (175 irreducible k-points) to 15 s (125 irreducible k-points) on 4 vCPUs (AMD EPYC), summing to 40 s.", "BoltzTraP2, band interpolation and search for valleys (7 atoms, 7 bands, 79 irreducible k-points): 3 s on 4 vCPUs (AMD EPYC).", "Together these used 67 vCPU-minutes."]}}